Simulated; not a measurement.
{"formula": "LiPbRu2O8", "space_group": "C2/m", "property": "Mössbauer parameters", "of": {"nucleus": "99Ru"}, "method": {"name": "r²SCAN", "program": "dft", "known_error": "In our tests its isomer shifts missed 11 measured ones by 0.06 mm/s on average, of a range of 1.9."}, "notes": ["The parameters are for atoms at rest. Velocities are for the γ ray of 89.4 keV. The coupling is eQVzz, for the excited level's tabulated quadrupole moment Q of +231 mb (Stone, IAEA, INDC(NDS)-0833, 2021).", "The hyperfine field rests on the calculated magnetic order, leaves out its orbital and dipolar parts, which can be as large, and isn't given as a value. In our tests on two oxides, with parallel spins, it was 0.9 and 2.9 times the measured one.", "The isomer shift is against Ru metal, from the density at the nucleus by a straight line that is fitted to the measured shifts of 11 sites. Four of those are complex ions, which we calculated in salts of our own choice. We haven't compared this nucleus's calculated couplings with measured ones.", "Spin–orbit coupling is left out, which can move the gradients at and beside Pb. In our tests it moved some heavy elements' by next to nothing, and Bi's in Bi₂Se₃ by over half.", "The gradients are those of the magnetic state, whose order, uneven filling of the orbitals or slight distortion can give a site a gradient or an asymmetry that the structure's symmetry forbids.", "The gradient at Ru depends on how its open d shell is filled, which spin–orbit coupling, left out here, can change. In our tests on four salts of Fe with nearly degenerate d orbitals, the splittings were mostly 1.6 to 3 times too large.", "The remaining notes are on the crystal's structure and ground state.", "Without a U, r²SCAN can turn an insulating oxide or halide with moments into a metal.", "The magnetic orders were compared without spin–orbit coupling, which is strong on Ru, and can change which is lowest.", "r²SCAN can give a metal moments that are too large, or that the real one lacks, and can choose the wrong order."], "structure": {"cell": {"a": 8.59, "b": 5.871, "c": 7.191, "beta": 91.94}, "sites": [["Li", "2a", 0, 0, 0], ["Pb", "2c", 0, 0, 0.5], ["Ru", "4i", 0.3702, 0, 0.22], ["O", "4i", 0.2339, 0, 0.0408], ["O", "4i", 0.2855, 0, 0.4396], ["O", "8j", 0.0171, 0.2491, 0.7805]], "relaxed_in": "r²SCAN", "starting_structure": "a calculated one from the Alexandria database"}, "values": {"sites": {"Ru": {"isomer_shift_mm_per_s": 0.57, "quadrupole_coupling_mm_per_s": 0.16, "Vzz_1e21_V_per_m2": 2.09, "asymmetry": 0.16, "Vzz_axis": "at 19° to its shortest bond (to O)", "contact_hyperfine_field_T": null}}}, "ground_state": {"method": "r²SCAN", "program": "dft", "energy_above_hull_meV_per_atom": 99, "magnetic_order": "ferromagnetic"}, "notes_on_the_results": {"notes": ["At Ru the calculation gives a contact hyperfine field of −22.9 T, counted as positive along the crystal's net spin moment.", "By Löwdin's projections, Ru's d orbitals hold 5.91 electrons, and dxy + dx²−y² − (dxz + dyz)/2 − dz² is +0.08, with z along the axis of Vzz. These counts move charge from anions to cations, so they compare only between sites with like neighbours, and to about 0.03 electron. A positive imbalance makes Vzz more positive, but uneven p orbitals, which aren't counted, often outweigh it."]}, "run_times": {"this_property": ["r²SCAN single point with electric field gradients, 2 runs (12 atoms, spin-polarised): 38 s (480 k-points) and 63 s (1,008 k-points) on 16 vCPUs (Intel Xeon).", "r²SCAN single point (12 atoms, 576 k-points, spin-polarised): 58 s on 16 vCPUs (Intel Xeon).", "Together these used 42 vCPU-minutes."]}}